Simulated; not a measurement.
{"series": "Guests making the same hops into vacancies of amorphous W₃₉Si₂₃N₃₈, in which only the guest changes", "guest": "Ag", "host": "amorphous W₃₉Si₂₃N₃₈", "what": "One Ag atom on a site of W, hopping into a vacancy of that site's element beside it. A real glass needn't diffuse by vacancies, which can close up, above all when it's warm.", "method": "Plane-wave PAW DFT in our DFT code, in neutral cells at the host's own lattice, with a Gaussian smearing of 0.1 eV and no vibrational terms. r²SCAN relaxed the atoms to about 0.025 eV/Å, and ran climbing-image elastic bands to 0.06, at the one k-point (¼, ¼, ¼) and without the program's default test that a top has only one unstable direction. Its energies are single points with a search for lower electronic states, on a shifted 2×2×2 mesh, with a smooth cutoff centred on 510 eV, and are extrapolated to no smearing. PBEsol and RPBE have the same structures, scaled to the host's volume in that functional, with no relaxation or search of their own, so a very low barrier can come out negative. They start from r²SCAN's state, or for a foreign guest from V to Ni afresh, with a moment on it.", "search": "The learned potential PET-MAD-S 1.6 tried 24 random vacancies, each with up to three of its nearest like atoms. 21 stayed open at both ends of a hop with a barrier, and each took its easiest such hop. r²SCAN ran 12 of them for the host's own atom, and these are among those that it confirmed. So they aren't a fair sample of all its sites, and probably favour that atom over a guest. A guest starts from that atom's band. The potential also relaxed three bowed paths for it, and r²SCAN ran the lowest that went another way, if that was about as low. Other neighbours' hops, and the vacancy's way back round the guest, weren't tried.", "definitions": "The substitution energy is that of exchanging a host atom for the guest, with both elements as reservoirs. It and the binding count from any lower state to which the host relaxed once its atom was put back (host_settled_by_eV). A vacancy's formation energy is against its own element too. The binding is positive where the guest makes the vacancy cheaper to form. The barrier is the path's top over its start. The activation over the host's own atom is the guest's barrier, less that atom's on the same hop and less the binding. An element's reference is its crystal, relaxed in each functional: face-centred cubic Ag; body-centred cubic W. A rate is (kT/h) exp(−barrier/kT), with that prefactor assumed, for a guest that is already at the start. It ignores the hop back, and so is no rate of diffusion. Neighbours lie within 0.45 Å of the sum of the two covalent radii. Charges and volumes are Bader's, and are null where the program warned of unstable basins at or beside the guest, and for Be, whose charges proved erratic. Moments are Hirshfeld's, and in a host that is otherwise no magnet a small one on the cell alone may be an artefact. atoms_near lists those within 3.6 Å of the guest, by their x, y and z from it in Å. band is at the one k-point, and gives each image's distance of the guest from its start in Å, and its energy in eV. Of the other bands, an unfinished one was usually stopped as too high, so its top is no saddle, and one to no well ends under 0.05 eV below its top. band's_warnings are the program's own codes. estimated_change_at_a_relaxed_volume_eV comes from the pressures and the bulk modulus, and isn't included in any value.", "lab_check": "This sort of host hasn't been checked. In metallic glasses, changes between guests in the main method's mean activation over the host's own atom missed those in measured activation energies of diffusion by 105% of their size.", "known_errors": "Sites differ, and one guest's barriers in one host scatter by a median 60% of their mean. A missed path leaves a barrier too high. Twice as many bowed paths from another seed moved 48 barriers by a mean of 0.000 eV (0.0% of their mean size). Going from the one k-point to the mesh moved 1309 barriers of voids and vacancies by a mean of 0.05 eV (5% of their mean size), and a 3×3×3 mesh then moved 16 voids' barriers by a mean of 0.02 eV (1% of their mean size). VASP's r²SCAN, on the same structures, differed from 23 barriers by a mean of 0.005 eV (0.5% of their mean size). The test of a top's order left 13 voids' barriers unchanged, 12 of them in metallic glasses. Three more, in trial cells of nitrides, gave no comparison, as the repeat found a lower start. No larger cell was tried.", "the_host": {"cells": "3 periodic cells with no surface, chosen from four or five for a low energy and no strong Bragg peak, though so small a cell can be partly ordered or demixed. Learned potentials quenched them from the melt (NEP89, under 1 GPa, at about 7 and 30 K/ps), with springs to keep hot anions from pairing. The learned PET-MAD-S 1.6 annealed each briefly and kept whichever of 330 or more local disturbances, swaps of unlike atoms among them, lowered it, and r²SCAN relaxed it to about zero stress. Such a glass can still settle further, and a deposited film can be more porous, less pure or crystalline.", "atoms_in_a_cell": {"N": 43, "Si": 26, "W": 43}, "in_r²SCAN_without_spin": {"density_g_cm3": 10.99, "one_cell's_rough_bulk_modulus_GPa": 190, "states_at_the_Fermi_level_per_eV_and_atom": 0.27, "mean_Bader_charges_e": {"N": -1.89, "Si": 1.61, "W": 0.91}}}, "over_the_hops": {"on_W_sites": {"substitution_energy_eV": {"count": 4, "mean": {"r²SCAN": 1.2, "PBEsol": 1.22, "RPBE": 1.12}, "r²SCAN's_range": [0.18, 2.17], "r²SCAN's_standard_error": 0.55, "methods'_agreement_beyond_0.05_eV": {"on_each_member's_sign": {"agree": 4, "disagree": 0}, "on_each_pair's_order": {"agree": 5, "disagree": 0, "too_close_to_tell": 1}}}, "binding_to_the_vacancy_eV": {"count": 1, "mean": {"r²SCAN": 1.33, "PBEsol": 1.2, "RPBE": 1.31}, "methods'_agreement_beyond_0.05_eV": {"on_each_member's_sign": {"agree": 1, "disagree": 0}}}, "barrier_eV": {"count": 4, "mean": {"r²SCAN": 1.18, "PBEsol": 1.14, "RPBE": 1.04}, "r²SCAN's_range": [0.41, 2.23], "r²SCAN's_standard_error": 0.41, "methods'_agreement_beyond_0.05_eV": {"on_each_member's_sign": {"agree": 4, "disagree": 0}, "on_each_pair's_order": {"agree": 6, "disagree": 0}}}, "activation_over_the_host's_own_atom_eV": {"count": 1, "mean": {"r²SCAN": -1.85, "PBEsol": -1.62, "RPBE": -1.68}, "methods'_agreement_beyond_0.05_eV": {"on_each_member's_sign": {"agree": 1, "disagree": 0}}}}}, "hops": [{"hop": 1, "cell": 1, "between_sites_of": "W", "no_binding": "The guest's places with and without the vacancy are 1.3 Å apart, so the difference between two sites might count as binding.", "barrier_eV": {"r²SCAN": 0.67, "PBEsol": 0.62, "RPBE": 0.61}, "end_over_start_eV": {"r²SCAN": 0.6, "PBEsol": 0.57, "RPBE": 0.57}, "substitution_energy_eV": {"r²SCAN": 0.18, "PBEsol": 0.32, "RPBE": 0.17}, "barrier_of_the_host's_own_atom_eV": {"r²SCAN": 1.34, "PBEsol": 1.42, "RPBE": 1.16}, "vacancy's_formation_energy_with_no_guest_eV": {"PBEsol": 0.91, "RPBE": 0.62}, "log10_of_the_hop's_rate_per_s": {"100 °C": {"r²SCAN": 3.9, "PBEsol": 4.5, "RPBE": 4.7, "spread": 0.8}, "400 °C": {"r²SCAN": 8.2, "PBEsol": 8.5, "RPBE": 8.6, "spread": 0.4}}, "in_r²SCAN": {"with_no_vacancy": {"distance_from_the_site_Å": 0.9, "neighbours": {"N": {"count": 2, "shortest_Å": 2.16, "mean_Å": 2.34}, "Si": {"count": 2, "shortest_Å": 2.51, "mean_Å": 2.6}, "W": {"count": 6, "shortest_Å": 2.88, "mean_Å": 3.04}}, "charge_e": 0.16, "volume_Å³": 16.4, "moment_μB": 0.0}, "at_the_start": {"neighbours": {"N": {"count": 1, "shortest_Å": 2.28, "mean_Å": 2.28}, "Si": {"count": 2, "shortest_Å": 2.46, "mean_Å": 2.59}, "W": {"count": 6, "shortest_Å": 2.84, "mean_Å": 3.01}}, "charge_e": 0.04, "volume_Å³": 17.9, "moment_μB": 0.0}, "at_the_top": {"neighbours": {"N": {"count": 2, "shortest_Å": 2.23, "mean_Å": 2.33}, "Si": {"count": 2, "shortest_Å": 2.4, "mean_Å": 2.55}, "W": {"count": 10, "shortest_Å": 2.85, "mean_Å": 3.17}}, "charge_e": 0.05, "volume_Å³": 16.8, "moment_μB": 0.0}, "moving_most_across_the_top": "the guest", "at_the_end": {"neighbours": {"N": {"count": 2, "shortest_Å": 2.29, "mean_Å": 2.32}, "Si": {"count": 2, "shortest_Å": 2.43, "mean_Å": 2.48}, "W": {"count": 9, "shortest_Å": 2.88, "mean_Å": 3.06}}, "charge_e": 0.01, "volume_Å³": 15.9, "moment_μB": 0.0}, "jump_Å": 1.82, "neighbours_left_behind": 3, "other_atoms_that_moved_over_1_Å": [], "band": [[0.0, 0.0], [0.3, 0.05], [0.7, 0.26], [1.2, 0.59], [1.4, 0.63], [1.6, 0.6], [1.8, 0.57]], "moved_with_spin": false, "rise_in_the_cell's_pressure_from_start_to_top_GPa": 0.38, "estimated_change_at_a_relaxed_volume_eV": {"barrier": -0.01}}}, {"hop": 2, "cell": 1, "between_sites_of": "W", "no_binding": "Beside the vacancy the guest led to an arrangement that is lower for the host's own atom too, and that gain would count as binding.", "doubts": ["Some of these results are doubtful; see the notes after them."], "barrier_eV": {"r²SCAN": 1.4, "PBEsol": 1.49, "RPBE": 1.14}, "end_over_start_eV": {"r²SCAN": 0.85, "PBEsol": 0.9, "RPBE": 0.6}, "substitution_energy_eV": {"r²SCAN": 0.33, "PBEsol": 0.44, "RPBE": 0.33}, "barrier_of_the_host's_own_atom_eV": {"r²SCAN": 1.41, "PBEsol": 1.29, "RPBE": 1.21}, "log10_of_the_hop's_rate_per_s": {"100 °C": {"r²SCAN": -6.0, "PBEsol": -7.2, "RPBE": -2.6, "spread": 4.6}, "400 °C": {"r²SCAN": 2.7, "PBEsol": 2.0, "RPBE": 4.6, "spread": 2.6}}, "in_r²SCAN": {"with_no_vacancy": {"distance_from_the_site_Å": 0.4, "neighbours": {"N": {"count": 2, "shortest_Å": 2.24, "mean_Å": 2.25}, "Si": {"count": 1, "shortest_Å": 2.5, "mean_Å": 2.5}, "W": {"count": 5, "shortest_Å": 2.86, "mean_Å": 3.04}}, "charge_e": 0.2, "volume_Å³": 17.8, "moment_μB": 0.0}, "at_the_start": {"neighbours": {"N": {"count": 1, "shortest_Å": 2.52, "mean_Å": 2.52}, "Si": {"count": 1, "shortest_Å": 2.68, "mean_Å": 2.68}, "W": {"count": 5, "shortest_Å": 2.88, "mean_Å": 3.06}}, "charge_e": 0.07, "volume_Å³": 19.6, "moment_μB": 0.0}, "at_the_top": {"neighbours": {"N": {"count": 2, "shortest_Å": 2.14, "mean_Å": 2.29}, "Si": {"count": 2, "shortest_Å": 2.52, "mean_Å": 2.57}, "W": {"count": 2, "shortest_Å": 2.65, "mean_Å": 3.01}}, "charge_e": 0.16, "volume_Å³": 18.9, "moment_μB": 0.0}, "moving_most_across_the_top": "the guest", "at_the_end": {"neighbours": {"N": {"count": 1, "shortest_Å": 2.2, "mean_Å": 2.2}, "Si": {"count": 4, "shortest_Å": 2.4, "mean_Å": 2.63}, "W": {"count": 5, "shortest_Å": 2.8, "mean_Å": 3.11}}, "charge_e": -0.13, "volume_Å³": 18.7, "moment_μB": 0.0}, "jump_Å": 2.52, "neighbours_left_behind": 3, "other_atoms_that_moved_over_1_Å": ["N 1.1"], "band": [[0.0, 0.0], [0.1, 0.14], [0.2, 0.67], [0.3, 0.84], [0.7, 1.09], [1.1, 1.3], [1.4, 1.39], [1.8, 1.28], [2.2, 1.04], [2.4, 0.91], [2.5, 0.85]], "moved_with_spin": false, "rise_in_the_cell's_pressure_from_start_to_top_GPa": 2.2, "estimated_change_at_a_relaxed_volume_eV": {"barrier": -0.05}}, "notes_on_the_results": {"doubts": ["At the start, a host atom lies over 1 Å from its place in the hop of the host's own atom."]}}, {"hop": 3, "cell": 2, "between_sites_of": "W", "barrier_eV": {"r²SCAN": 0.41, "PBEsol": 0.34, "RPBE": 0.23}, "end_over_start_eV": {"r²SCAN": 0.12, "PBEsol": -0.03, "RPBE": -0.01}, "substitution_energy_eV": {"r²SCAN": 2.13, "PBEsol": 2.04, "RPBE": 1.97}, "binding_to_the_vacancy_eV": {"r²SCAN": 1.33, "PBEsol": 1.2, "RPBE": 1.31}, "activation_over_the_host's_own_atom_eV": {"r²SCAN": -1.85, "PBEsol": -1.62, "RPBE": -1.68}, "barrier_of_the_host's_own_atom_eV": {"r²SCAN": 0.93, "PBEsol": 0.76, "RPBE": 0.6}, "vacancy's_formation_energy_with_no_guest_eV": {"r²SCAN": 1.03, "PBEsol": 1.45, "RPBE": 1.05}, "log10_of_the_hop's_rate_per_s": {"100 °C": {"r²SCAN": 7.4, "PBEsol": 8.3, "RPBE": 9.8, "spread": 2.4}, "400 °C": {"r²SCAN": 10.1, "PBEsol": 10.6, "RPBE": 11.4, "spread": 1.3}}, "in_r²SCAN": {"with_no_vacancy": {"distance_from_the_site_Å": 0.4, "neighbours": {"N": {"count": 1, "shortest_Å": 2.52, "mean_Å": 2.52}, "Si": {"count": 3, "shortest_Å": 2.44, "mean_Å": 2.53}, "W": {"count": 9, "shortest_Å": 2.77, "mean_Å": 3.12}}, "charge_e": -0.15, "volume_Å³": 15.9, "moment_μB": 0.0}, "at_the_start": {"neighbours": {"Si": {"count": 3, "shortest_Å": 2.5, "mean_Å": 2.55}, "W": {"count": 8, "shortest_Å": 2.93, "mean_Å": 3.14}}, "charge_e": -0.19, "volume_Å³": 17.7, "moment_μB": 0.0, "atoms_near": "Si -2.49 0.07 -0.21; Si 2.51 0.19 0.17; N 1.05 0.80 2.25; Si 0.96 -1.03 -2.22; W -1.37 -1.86 -1.81; W 0.50 2.51 1.43; N -0.06 2.06 -2.11; W 0.94 -2.83 -0.29; W -1.25 0.58 -2.78; W 1.54 -1.17 2.43; W -0.85 0.56 3.11; W -2.19 2.14 1.24; N 2.89 1.88 0.26; W -0.99 3.18 -0.93; N -1.72 -1.17 2.87"}, "at_the_top": {"neighbours": {"N": {"count": 1, "shortest_Å": 2.55, "mean_Å": 2.55}, "Si": {"count": 1, "shortest_Å": 2.4, "mean_Å": 2.4}, "W": {"count": 7, "shortest_Å": 2.8, "mean_Å": 3.07}}, "charge_e": -0.11, "volume_Å³": 17.5, "moment_μB": 0.0, "atoms_near": "Si -1.91 1.00 -1.05; N -1.11 -0.41 2.26; N 1.67 1.51 1.52; W 1.58 -2.09 -0.97; W 2.21 -0.45 1.73; W -0.71 -1.12 -2.52; W -0.20 1.32 2.53; Si -0.71 -2.95 -0.54; Si 2.80 1.09 -1.19; Si 1.57 -0.27 -2.84; W -2.84 0.06 1.60; W -1.64 2.93 0.64; W 1.10 3.20 0.75; N 2.66 -2.12 0.74"}, "moving_most_across_the_top": "the guest", "at_the_end": {"neighbours": {"N": {"count": 1, "shortest_Å": 2.22, "mean_Å": 2.22}, "Si": {"count": 2, "shortest_Å": 2.53, "mean_Å": 2.56}, "W": {"count": 7, "shortest_Å": 2.76, "mean_Å": 3.01}}, "charge_e": -0.16, "volume_Å³": 17.4, "moment_μB": 0.0}, "jump_Å": 1.96, "neighbours_left_behind": 6, "other_atoms_that_moved_over_1_Å": [], "band": [[0.0, 0.0], [0.2, 0.22], [0.2, 0.13], [0.3, 0.08], [0.7, 0.21], [1.2, 0.37], [1.4, 0.31], [1.7, 0.18], [2.0, 0.12]], "moved_with_spin": false, "rise_in_the_cell's_pressure_from_start_to_top_GPa": 0.53, "estimated_change_at_a_relaxed_volume_eV": {"barrier": -0.01}}}, {"hop": 4, "cell": 3, "between_sites_of": "W", "no_binding": "Beside the vacancy the guest led to an arrangement that is lower for the host's own atom too, and that gain would count as binding.", "doubts": ["Some of these results are doubtful; see the notes after them."], "barrier_eV": {"r²SCAN": 2.23, "PBEsol": 2.1, "RPBE": 2.19}, "end_over_start_eV": {"r²SCAN": 1.49, "PBEsol": 1.62, "RPBE": 1.66}, "substitution_energy_eV": {"r²SCAN": 2.17, "PBEsol": 2.09, "RPBE": 2.01}, "barrier_of_the_host's_own_atom_eV": {"r²SCAN": 2.19, "PBEsol": 2.25, "RPBE": 2.16}, "log10_of_the_hop's_rate_per_s": {"100 °C": {"r²SCAN": -17.2, "PBEsol": -15.5, "RPBE": -16.6, "spread": 1.7}, "400 °C": {"r²SCAN": -3.6, "PBEsol": -2.6, "RPBE": -3.2, "spread": 1.0}}, "in_r²SCAN": {"with_no_vacancy": {"distance_from_the_site_Å": 0.2, "neighbours": {"N": {"count": 1, "shortest_Å": 2.2, "mean_Å": 2.2}, "Si": {"count": 2, "shortest_Å": 2.47, "mean_Å": 2.59}, "W": {"count": 7, "shortest_Å": 2.69, "mean_Å": 2.95}}, "charge_e": -0.16, "volume_Å³": 16.0, "moment_μB": 0.0}, "at_the_start": {"neighbours": {"N": {"count": 1, "shortest_Å": 2.22, "mean_Å": 2.22}, "Si": {"count": 2, "shortest_Å": 2.52, "mean_Å": 2.54}, "W": {"count": 6, "shortest_Å": 2.74, "mean_Å": 2.94}}, "charge_e": -0.23, "volume_Å³": 17.1, "moment_μB": 0.0, "atoms_near": "N -0.65 -0.16 2.12; Si 1.75 0.83 -1.61; Si 1.02 -2.34 -0.10; W -0.95 1.56 -2.04; W 2.72 0.36 0.72; W 0.80 0.79 2.72; W -2.47 -0.47 -1.58; W 0.40 -1.56 -2.54; N -3.02 -0.12 0.46; Si -2.27 -0.64 1.94; W -0.91 2.91 0.67; N -0.53 -3.12 0.05; N 2.31 -1.88 1.09; Si 1.59 2.90 0.10"}, "at_the_top": {"neighbours": {"N": {"count": 3, "shortest_Å": 2.15, "mean_Å": 2.35}, "Si": {"count": 3, "shortest_Å": 2.35, "mean_Å": 2.65}, "W": {"count": 2, "shortest_Å": 2.75, "mean_Å": 2.83}}, "charge_e": 0.27, "volume_Å³": 17.0, "moment_μB": 0.0, "atoms_near": "N -1.02 1.67 0.90; Si 1.15 -1.37 -1.51; N -0.50 -1.97 -1.24; N 2.35 -0.92 -0.05; Si -2.43 0.65 0.83; W 0.77 2.10 1.60; N -2.48 -1.07 0.77; W 2.56 1.34 -0.40; Si 1.07 1.28 -2.43; N -0.18 -0.88 3.14; N -3.25 0.97 -0.68; N 0.92 -3.05 1.54"}, "moving_most_across_the_top": "the guest", "at_the_end": {"neighbours": {"N": {"count": 4, "shortest_Å": 2.23, "mean_Å": 2.39}, "Si": {"count": 3, "shortest_Å": 2.71, "mean_Å": 2.77}, "W": {"count": 4, "shortest_Å": 2.92, "mean_Å": 3.15}}, "charge_e": 0.53, "volume_Å³": 15.3, "moment_μB": 0.0}, "jump_Å": 2.91, "neighbours_left_behind": 6, "other_atoms_that_moved_over_1_Å": [], "band": [[0.0, 0.0], [0.3, 0.58], [0.4, 0.13], [0.3, 0.6], [0.1, 0.01], [0.3, 0.49], [0.8, 1.6], [1.5, 2.31], [2.1, 1.99], [2.7, 1.55], [2.9, 1.5]], "moved_with_spin": false, "rise_in_the_cell's_pressure_from_start_to_top_GPa": -0.16, "estimated_change_at_a_relaxed_volume_eV": {"barrier": 0.0}}, "notes_on_the_results": {"doubts": ["At the start, a host atom lies over 1 Å from its place in the hop of the host's own atom.", "At the end, a host atom lies over 1 Å from its place in the hop of the host's own atom."]}}], "run_times": ["r²SCAN relaxations and elastic bands in our DFT code, for a hop into a vacancy, 4 runs (111 atoms): 34 to 45 s each on one H200.", "searches for lower electronic states, and single points in r²SCAN, PBEsol and RPBE, in our DFT code, 6 runs (111 to 112 atoms): 32 to 93 s each on one H200.", "a search for paths on the learned potential PET-MAD-S 1.6, 4 runs (111 atoms): 52 to 707 s each on 4 vCPUs (AMD EPYC).", "r²SCAN relaxations and elastic bands in our DFT code, for a hop into a vacancy, 4 runs (111 atoms): 29 to 97 s each on one H100.", "searches for lower electronic states, and single points in r²SCAN, PBEsol and RPBE, in our DFT code, 10 runs (111 to 112 atoms): 29 to 114 s each on one H100.", "r²SCAN relaxations in our DFT code, of a guest on the host's site, 4 runs (112 atoms): 217 to 351 s each on 8 vCPUs (AMD EPYC, Intel Xeon).", "r²SCAN relaxation of an element's crystal in our DFT code, 2 runs (1 atoms): 8 to 9 s each on 8 vCPUs (AMD EPYC).", "PBEsol relaxation of an element's crystal in our DFT code, 2 runs (1 atoms): 6 to 7 s each on 8 vCPUs (AMD EPYC).", "RPBE relaxation of an element's crystal in our DFT code, 2 runs (1 atoms): 7 to 8 s each on 8 vCPUs (AMD EPYC)."]}